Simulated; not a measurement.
{"material": "amorphous Ta₀.₈La₀.₂O₂.₃ on Ge", "family": "amorphous insulators on silicon, germanium and other cubic channels", "design": {"channel": "Ge", "host": "Ta", "guest": "La", "share": 0.2, "nitrogen": 0}, "what": "one periodic stack of amorphous Ta₀.₈La₀.₂O₂.₃ and Ge(001), with two interfaces", "formula": "La7Ta29Ge88O99", "method": "A stack is periodic, with two abrupt interfaces on Ge(001), and has no native oxide, interlayer, hydrogen or fixed charge. The insulator has just enough extra anions to take the electrons of the faces' cut bonds. The insulator was melted and quenched between the faces by the learned potential PET-MAD, with every mass set to 25 u, under restraints that keep the channel whole, its back bonds free of anions, the anions apart and the film unpolarised. Then r²SCAN relaxed it for up to about eight steps at one k-point, with the channel's inner planes held, and lined up the two sides by the potentials at their atoms. The insulator's edges are medians over 6 cells of the glass alone, which PET-MAD quenched and r²SCAN relaxed. They are from PBE0 with 1/ε∞ of exact exchange, in one snapshot of PET-MAD's zero-point and 300 K vibrations. The channel's edges are HSE06's at r²SCAN's lattice, with the valence edge raised as spin–orbit coupling raises r²SCAN's. The code is our DFT code, but for the channel's lattice and spin–orbit shift and the glass's ε∞, which are VASP's.", "check_against_measurements": {"summary": "This method failed its check, against internal photoemission from one group on 12 channels and photoemission from seven groups on silicon. Between channels, a change in the insulator's conduction edge over the channel's valence edge was 0.68 eV off (root mean square), where 0.5 was allowed and predicting no change gives 0.70. A change of insulator was 0.69 eV off for electrons, against 0.64, and 0.87 for holes, against 0.92. Without silica, both were about twice as far off as predicting no change. Against internal photoemission, the conduction edges of insulators other than silica lay 0.5 eV too low on silicon, on average, and 0.5 eV too high on germanium. Barriers for holes were 0.7 eV too high on average, and Al₂O₃'s and HfO₂'s on silicon 0.9 to 2.3 eV too high. Nine of the alloy channels weren't compared, SiGe among them. The channel's gap, which the barrier for electrons subtracts, is unchecked, as are the density, the permittivity and the bonds.", "properties": {}}, "caveats": ["The potential feels no long-range field, and it sets where the ions near the interface end up, and so the interface's dipole. Melting eight pairs again in r²SCAN moved their mean barriers by up to 0.7 eV, and the standard errors leave that out.", "A stack has a gap if r²SCAN gives it over 0.3 eV at its one k-point. The others are averaged in, and the mean is unsound if they are the majority.", "By our own rule, a cell is partly crystallised if its cations' strongest Bragg peak is over half a perfect crystal's. Glassy ones have 0.15 to 0.4 of it, and some lie between.", "The hybrid's gaps of these glasses can miss those of real films by about 2 eV either way. Silica's is 9.9 eV against a measured 8.9 (Afanas'ev and Stesmans, 2000)."], "this_stack": {"electron_barrier_ev": 2.934, "hole_barrier_ev": 2.138, "r2scan_gap_at_one_k_point_ev": 0.508}, "mean_of_all_stacks": {"electron_barrier_ev": 2.191, "hole_barrier_ev": 2.88, "percent_with_a_gap": 100.0}, "partly_crystallised": false, "strongest_bragg_peak_of_the_cations": 0.223, "mean_atom_of_the_channel_faces": {"bonds_to_insulator_anions": 1.938, "bonds_to_insulator_cations": 0.0, "bonds_along_the_face": 0.0, "share_with_under_four_bonds": 0.062}, "largest_force_left_ev_angstrom": 0.286, "quench_ps": 14.4, "structure_from_learned_potential": {"lattice_angstrom": [[11.361, 0.0, 0.0], [0.0, 11.361, 0.0], [0.0, 0.0, 33.642]], "sites_fractional": [["Ge", 0.0483, 0.996, 0.4285], ["Ge", 0.2386, 0.2261, 0.4242], ["Ge", 0.9689, 0.4816, 0.4134], ["Ge", 0.2757, 0.7622, 0.4198], ["Ge", 0.4816, 0.9722, 0.42], ["Ge", 0.7741, 0.2682, 0.4198], ["Ge", 0.541, 0.5194, 0.4169], ["Ge", 0.7499, 0.7396, 0.4337], ["Ge", 0.1285, 0.3692, 0.3822], ["Ge", 0.3763, 0.1209, 0.38], ["Ge", 0.1342, 0.8687, 0.3773], ["Ge", 0.3831, 0.6187, 0.3799], ["Ge", 0.6364, 0.3719, 0.3756], ["Ge", 0.8859, 0.1083, 0.3862], ["Ge", 0.6339, 0.8627, 0.3825], ["Ge", 0.8618, 0.6334, 0.3779], ["Ge", 0.0003, 0.2437, 0.3401], ["Ge", 0.2522, 0.0014, 0.3366], ["Ge", 0.9993, 0.7484, 0.338], ["Ge", 0.2495, 0.4973, 0.3395], ["Ge", 0.4991, 0.2487, 0.3384], ["Ge", 0.7502, 0.9983, 0.3409], ["Ge", 0.5017, 0.7505, 0.3381], ["Ge", 0.7522, 0.5023, 0.3348], ["Ge", 0.125, 0.125, 0.2955], ["Ge", 0.375, 0.375, 0.2955], ["Ge", 0.125, 0.625, 0.2955], ["Ge", 0.375, 0.875, 0.2955], ["Ge", 0.625, 0.125, 0.2955], ["Ge", 0.875, 0.375, 0.2955], ["Ge", 0.625, 0.625, 0.2955], ["Ge", 0.875, 0.875, 0.2955], ["Ge", 0.0, 0.0, 0.2533], ["Ge", 0.25, 0.25, 0.2533], ["Ge", 0.0, 0.5, 0.2533], ["Ge", 0.25, 0.75, 0.2533], ["Ge", 0.5, 0.0, 0.2533], ["Ge", 0.75, 0.25, 0.2533], ["Ge", 0.5, 0.5, 0.2533], ["Ge", 0.75, 0.75, 0.2533], ["Ge", 0.125, 0.375, 0.2111], ["Ge", 0.375, 0.125, 0.2111], ["Ge", 0.125, 0.875, 0.2111], ["Ge", 0.375, 0.625, 0.2111], ["Ge", 0.625, 0.375, 0.2111], ["Ge", 0.875, 0.125, 0.2111], ["Ge", 0.625, 0.875, 0.2111], ["Ge", 0.875, 0.625, 0.2111], ["Ge", 0.0, 0.25, 0.1689], ["Ge", 0.25, 0.0, 0.1689], ["Ge", 0.0, 0.75, 0.1689], ["Ge", 0.25, 0.5, 0.1689], ["Ge", 0.5, 0.25, 0.1689], ["Ge", 0.75, 0.0, 0.1689], ["Ge", 0.5, 0.75, 0.1689], ["Ge", 0.75, 0.5, 0.1689], ["Ge", 0.125, 0.125, 0.1266], ["Ge", 0.375, 0.375, 0.1266], ["Ge", 0.125, 0.625, 0.1266], ["Ge", 0.375, 0.875, 0.1266], ["Ge", 0.625, 0.125, 0.1266], ["Ge", 0.875, 0.375, 0.1266], ["Ge", 0.625, 0.625, 0.1266], ["Ge", 0.875, 0.875, 0.1266], ["Ge", 0.0017, 0.9988, 0.082], ["Ge", 0.248, 0.2495, 0.0845], ["Ge", 0.0012, 0.5024, 0.0837], ["Ge", 0.2489, 0.7476, 0.0834], ["Ge", 0.4991, 0.0056, 0.0835], ["Ge", 0.7523, 0.2443, 0.0834], ["Ge", 0.503, 0.5023, 0.0843], ["Ge", 0.7449, 0.7539, 0.0846], ["Ge", 0.1289, 0.376, 0.0423], ["Ge", 0.3688, 0.1265, 0.0413], ["Ge", 0.1195, 0.8644, 0.0396], ["Ge", 0.3812, 0.6285, 0.0417], ["Ge", 0.6264, 0.3726, 0.0439], ["Ge", 0.8777, 0.1235, 0.0383], ["Ge", 0.629, 0.886, 0.0415], ["Ge", 0.8667, 0.6256, 0.0444], ["Ge", 0.9863, 0.274, 0.9997], ["Ge", 0.2655, 0.9756, 0.0014], ["Ge", 0.9654, 0.7583, 0.9987], ["Ge", 0.2752, 0.4823, 0.0022], ["Ge", 0.4776, 0.2765, 0.0032], ["Ge", 0.7716, 0.9806, 0.9947], ["Ge", 0.4846, 0.7813, 0.0017], ["Ge", 0.7711, 0.4771, 0.0032], ["Ta", 0.7237, 0.6498, 0.7288], ["Ta", 0.1619, 0.6004, 0.8313], ["La", 0.6869, 0.9215, 0.7998], ["O", 0.0145, 0.1367, 0.8033], ["O", 0.2708, 0.476, 0.813], ["O", 0.0965, 0.3373, 0.6093], ["O", 0.5907, 0.2734, 0.7916], ["O", 0.8925, 0.3926, 0.9875], ["O", 0.8719, 0.3783, 0.4361], ["O", 0.9676, 0.3971, 0.8944], ["O", 0.0655, 0.6733, 0.8721], ["O", 0.8363, 0.8517, 0.61], ["O", 0.3415, 0.228, 0.8288], ["Ta", 0.8132, 0.3458, 0.8754], ["Ta", 0.0657, 0.4745, 0.5758], ["La", 0.7262, 0.8899, 0.6684], ["Ta", 0.8884, 0.4789, 0.782], ["O", 0.5637, 0.6144, 0.5867], ["O", 0.7702, 0.0047, 0.4823], ["O", 0.0393, 0.2285, 0.9531], ["O", 0.2135, 0.5538, 0.9614], ["O", 0.5293, 0.5882, 0.8871], ["Ta", 0.6584, 0.1857, 0.6017], ["O", 0.2346, 0.542, 0.8825], ["Ta", 0.9349, 0.0305, 0.8464], ["O", 0.2314, 0.0166, 0.8076], ["O", 0.8682, 0.2149, 0.7231], ["O", 0.2118, 0.2191, 0.7553], ["Ta", 0.6289, 0.6079, 0.836], ["O", 0.7356, 0.0909, 0.6369], ["O", 0.3047, 0.7404, 0.6351], ["O", 0.928, 0.4521, 0.6632], ["O", 0.2874, 0.8192, 0.5377], ["O", 0.3136, 0.2519, 0.4688], ["Ta", 0.5179, 0.2033, 0.8383], ["Ta", 0.4156, 0.9093, 0.7147], ["O", 0.2483, 0.7152, 0.8072], ["O", 0.2516, 0.9532, 0.6839], ["O", 0.6973, 0.2366, 0.4645], ["O", 0.5679, 0.615, 0.7317], ["O", 0.1403, 0.309, 0.8429], ["Ta", 0.2041, 0.7855, 0.6724], ["O", 0.2302, 0.3264, 0.9105], ["O", 0.1974, 0.0256, 0.9573], ["O", 0.516, 0.1203, 0.8909], ["O", 0.5206, 0.5299, 0.8075], ["Ta", 0.6478, 0.1638, 0.921], ["O", 0.3597, 0.4018, 0.6337], ["O", 0.7607, 0.5997, 0.7949], ["O", 0.7589, 0.3122, 0.6043], ["O", 0.8698, 0.868, 0.9784], ["La", 0.3763, 0.6378, 0.578], ["O", 0.5525, 0.2203, 0.9618], ["O", 0.3253, 0.2208, 0.6756], ["O", 0.3692, 0.8762, 0.4374], ["O", 0.712, 0.5315, 0.9587], ["O", 0.7281, 0.4826, 0.8693], ["O", 0.7294, 0.7099, 0.8874], ["O", 0.1703, 0.4424, 0.6889], ["O", 0.1477, 0.1146, 0.8813], ["O", 0.9701, 0.0771, 0.6105], ["O", 0.3808, 0.8842, 0.9834], ["Ta", 0.0157, 0.5183, 0.7019], ["O", 0.7619, 0.287, 0.9271], ["O", 0.6496, 0.1138, 0.5499], ["O", 0.9286, 0.1837, 0.8745], ["O", 0.5069, 0.4408, 0.46], ["O", 0.1839, 0.7963, 0.93], ["O", 0.4196, 0.4074, 0.7162], ["Ta", 0.6382, 0.6386, 0.9232], ["Ta", 0.2171, 0.3365, 0.6512], ["O", 0.3831, 0.3846, 0.9825], ["O", 0.8973, 0.6017, 0.7333], ["O", 0.5207, 0.2214, 0.6266], ["Ta", 0.2232, 0.1139, 0.7092], ["O", 0.215, 0.7116, 0.4655], ["O", 0.5248, 0.0373, 0.4658], ["O", 0.7579, 0.4156, 0.7467], ["O", 0.7166, 0.0348, 0.9486], ["O", 0.4731, 0.3145, 0.5313], ["O", 0.918, 0.5312, 0.5819], ["La", 0.3817, 0.8824, 0.8208], ["O", 0.0036, 0.4117, 0.7455], ["O", 0.7271, 0.8067, 0.7394], ["O", 0.0741, 0.9104, 0.4711], ["O", 0.0226, 0.5603, 0.8044], ["O", 0.0456, 0.8928, 0.5522], ["O", 0.7481, 0.1052, 0.77], ["O", 0.5182, 0.0514, 0.8173], ["Ta", 0.92, 0.0662, 0.7481], ["O", 0.0998, 0.4277, 0.5223], ["O", 0.1789, 0.5654, 0.5975], ["Ta", 0.6552, 0.1005, 0.4933], ["O", 0.0798, 0.0477, 0.7306], ["O", 0.3149, 0.93, 0.883], ["Ta", 0.0745, 0.2657, 0.899], ["La", 0.3901, 0.5633, 0.7553], ["O", 0.2517, 0.4689, 0.4484], ["Ta", 0.1832, 0.1693, 0.8071], ["O", 0.8593, 0.3572, 0.8179], ["La", 0.9128, 0.2298, 0.6522], ["Ta", 0.9803, 0.9196, 0.6026], ["O", 0.4951, 0.8729, 0.7605], ["Ta", 0.1621, 0.545, 0.4859], ["O", 0.5242, 0.9128, 0.6753], ["Ta", 0.3013, 0.3804, 0.8621], ["O", 0.7836, 0.9987, 0.8582], ["O", 0.6355, 0.6275, 0.436], ["O", 0.995, 0.6694, 0.9562], ["O", 0.6061, 0.2412, 0.7051], ["O", 0.5577, 0.7436, 0.9572], ["Ta", 0.7011, 0.2576, 0.7488], ["O", 0.6816, 0.2283, 0.863], ["O", 0.741, 0.6715, 0.6738], ["O", 0.0281, 0.9255, 0.8771], ["O", 0.0777, 0.8562, 0.6415], ["O", 0.1027, 0.6627, 0.6908], ["O", 0.1163, 0.2017, 0.6724], ["O", 0.0958, 0.6635, 0.5265], ["La", 0.7234, 0.5462, 0.6145], ["Ta", 0.3896, 0.3848, 0.4941], ["O", 0.8695, 0.9786, 0.7064], ["O", 0.0221, 0.5554, 0.4553], ["O", 0.576, 0.7618, 0.8272], ["Ta", 0.1764, 0.9625, 0.9053], ["O", 0.1303, 0.1239, 0.4395], ["O", 0.4602, 0.3542, 0.8695], ["Ta", 0.1454, 0.8153, 0.5144], ["O", 0.3192, 0.7638, 0.7169], ["O", 0.3184, 0.5201, 0.5202], ["O", 0.9041, 0.9535, 0.7937], ["Ta", 0.1295, 0.6478, 0.9234], ["O", 0.3732, 0.0627, 0.7324], ["O", 0.5991, 0.4456, 0.658], ["Ta", 0.4887, 0.34, 0.6719]]}, "structure_after_r2scan": {"lattice_angstrom": [[11.361, 0.0, 0.0], [0.0, 11.361, 0.0], [0.0, 0.0, 33.642]], "sites_fractional": [["Ge", 0.0513, 0.998, 0.431], ["Ge", 0.2467, 0.2272, 0.4294], ["Ge", 0.9746, 0.483, 0.415], ["Ge", 0.2749, 0.7575, 0.4232], ["Ge", 0.4836, 0.9651, 0.4207], ["Ge", 0.7793, 0.2701, 0.4204], ["Ge", 0.5379, 0.5121, 0.4213], ["Ge", 0.7433, 0.7346, 0.4403], ["Ge", 0.1313, 0.3644, 0.382], ["Ge", 0.3789, 0.1207, 0.3811], ["Ge", 0.1341, 0.8668, 0.3798], ["Ge", 0.3822, 0.6141, 0.3827], ["Ge", 0.636, 0.3721, 0.3775], ["Ge", 0.8879, 0.1072, 0.3876], ["Ge", 0.6397, 0.8574, 0.3821], ["Ge", 0.8608, 0.6374, 0.3798], ["Ge", 0.0002, 0.2416, 0.341], ["Ge", 0.2517, 0.0003, 0.3384], ["Ge", 0.999, 0.7482, 0.3385], ["Ge", 0.25, 0.4967, 0.3399], ["Ge", 0.5008, 0.249, 0.3386], ["Ge", 0.751, 0.9985, 0.3409], ["Ge", 0.5009, 0.7481, 0.3397], ["Ge", 0.7532, 0.5037, 0.3367], ["Ge", 0.125, 0.125, 0.2955], ["Ge", 0.375, 0.375, 0.2955], ["Ge", 0.125, 0.625, 0.2955], ["Ge", 0.375, 0.875, 0.2955], ["Ge", 0.625, 0.125, 0.2955], ["Ge", 0.875, 0.375, 0.2955], ["Ge", 0.625, 0.625, 0.2955], ["Ge", 0.875, 0.875, 0.2955], ["Ge", 0.0, 0.0, 0.2533], ["Ge", 0.25, 0.25, 0.2533], ["Ge", 0.0, 0.5, 0.2533], ["Ge", 0.25, 0.75, 0.2533], ["Ge", 0.5, 0.0, 0.2533], ["Ge", 0.75, 0.25, 0.2533], ["Ge", 0.5, 0.5, 0.2533], ["Ge", 0.75, 0.75, 0.2533], ["Ge", 0.125, 0.375, 0.2111], ["Ge", 0.375, 0.125, 0.2111], ["Ge", 0.125, 0.875, 0.2111], ["Ge", 0.375, 0.625, 0.2111], ["Ge", 0.625, 0.375, 0.2111], ["Ge", 0.875, 0.125, 0.2111], ["Ge", 0.625, 0.875, 0.2111], ["Ge", 0.875, 0.625, 0.2111], ["Ge", 0.0, 0.25, 0.1689], ["Ge", 0.25, 0.0, 0.1689], ["Ge", 0.0, 0.75, 0.1689], ["Ge", 0.25, 0.5, 0.1689], ["Ge", 0.5, 0.25, 0.1689], ["Ge", 0.75, 0.0, 0.1689], ["Ge", 0.5, 0.75, 0.1689], ["Ge", 0.75, 0.5, 0.1689], ["Ge", 0.125, 0.125, 0.1266], ["Ge", 0.375, 0.375, 0.1266], ["Ge", 0.125, 0.625, 0.1266], ["Ge", 0.375, 0.875, 0.1266], ["Ge", 0.625, 0.125, 0.1266], ["Ge", 0.875, 0.375, 0.1266], ["Ge", 0.625, 0.625, 0.1266], ["Ge", 0.875, 0.875, 0.1266], ["Ge", 0.9998, 0.0003, 0.0822], ["Ge", 0.2469, 0.2508, 0.0843], ["Ge", 0.0004, 0.5031, 0.084], ["Ge", 0.2474, 0.7487, 0.0838], ["Ge", 0.4983, 0.0059, 0.0834], ["Ge", 0.7492, 0.2469, 0.0836], ["Ge", 0.5009, 0.504, 0.0848], ["Ge", 0.743, 0.7564, 0.0851], ["Ge", 0.1272, 0.3784, 0.0414], ["Ge", 0.367, 0.1259, 0.0408], ["Ge", 0.119, 0.8665, 0.0396], ["Ge", 0.3786, 0.6291, 0.0418], ["Ge", 0.623, 0.3763, 0.0436], ["Ge", 0.8729, 0.1249, 0.0383], ["Ge", 0.6248, 0.8839, 0.0405], ["Ge", 0.8642, 0.6275, 0.0454], ["Ge", 0.9804, 0.2771, 0.0009], ["Ge", 0.2634, 0.9754, 0.0003], ["Ge", 0.9617, 0.7618, 0.0004], ["Ge", 0.2723, 0.487, 0.001], ["Ge", 0.4735, 0.2787, 0.0038], ["Ge", 0.7658, 0.9832, 0.9942], ["Ge", 0.4817, 0.7779, 0.0005], ["Ge", 0.7657, 0.4845, 0.0034], ["Ta", 0.6938, 0.6791, 0.7251], ["Ta", 0.1317, 0.6179, 0.8302], ["La", 0.6617, 0.9427, 0.7989], ["O", 0.993, 0.1599, 0.7998], ["O", 0.2382, 0.4935, 0.8107], ["O", 0.0579, 0.3455, 0.6015], ["O", 0.5684, 0.2827, 0.7914], ["O", 0.8883, 0.3979, 0.9909], ["O", 0.8767, 0.3806, 0.4374], ["O", 0.9477, 0.4103, 0.8965], ["O", 0.0416, 0.6803, 0.8747], ["O", 0.8061, 0.8651, 0.608], ["O", 0.3203, 0.249, 0.8254], ["Ta", 0.7932, 0.3639, 0.8773], ["Ta", 0.0471, 0.4902, 0.5703], ["La", 0.6947, 0.9198, 0.664], ["Ta", 0.8543, 0.5014, 0.7816], ["O", 0.5451, 0.6239, 0.5868], ["O", 0.7838, 0.9941, 0.4792], ["O", 0.0276, 0.2361, 0.9533], ["O", 0.2149, 0.5654, 0.961], ["O", 0.5072, 0.6055, 0.8854], ["Ta", 0.6276, 0.2114, 0.5929], ["O", 0.219, 0.5613, 0.8801], ["Ta", 0.9176, 0.0494, 0.8427], ["O", 0.2073, 0.0452, 0.8016], ["O", 0.836, 0.2324, 0.7188], ["O", 0.1886, 0.2503, 0.7491], ["Ta", 0.5912, 0.6306, 0.8338], ["O", 0.7064, 0.1198, 0.6298], ["O", 0.2631, 0.7483, 0.6363], ["O", 0.8986, 0.4731, 0.6613], ["O", 0.2656, 0.8469, 0.5387], ["O", 0.3271, 0.2396, 0.4745], ["Ta", 0.496, 0.2199, 0.8389], ["Ta", 0.3859, 0.9426, 0.7105], ["O", 0.2145, 0.7347, 0.806], ["O", 0.2202, 0.9799, 0.6805], ["O", 0.7045, 0.2309, 0.4647], ["O", 0.5406, 0.6376, 0.7324], ["O", 0.1197, 0.3205, 0.8424], ["Ta", 0.17, 0.807, 0.6738], ["O", 0.2087, 0.3506, 0.9092], ["O", 0.1909, 0.0283, 0.9578], ["O", 0.5009, 0.1372, 0.8918], ["O", 0.4861, 0.5445, 0.8064], ["Ta", 0.6398, 0.1669, 0.9203], ["O", 0.3435, 0.4337, 0.6304], ["O", 0.7292, 0.6193, 0.7964], ["O", 0.7331, 0.3339, 0.5973], ["O", 0.8697, 0.8735, 0.9798], ["La", 0.3575, 0.6201, 0.5882], ["O", 0.5513, 0.2179, 0.9639], ["O", 0.2938, 0.256, 0.6675], ["O", 0.3744, 0.8681, 0.439], ["O", 0.714, 0.542, 0.959], ["O", 0.7034, 0.501, 0.8776], ["O", 0.7049, 0.7291, 0.8835], ["O", 0.141, 0.4645, 0.6868], ["O", 0.1358, 0.1299, 0.8864], ["O", 0.9463, 0.0841, 0.6037], ["O", 0.3772, 0.8815, 0.9828], ["Ta", 0.9865, 0.5358, 0.701], ["O", 0.752, 0.2908, 0.9282], ["O", 0.6504, 0.1077, 0.5468], ["O", 0.9148, 0.1997, 0.8725], ["O", 0.515, 0.4344, 0.466], ["O", 0.1683, 0.807, 0.9295], ["O", 0.3962, 0.4263, 0.7132], ["Ta", 0.6342, 0.6355, 0.9189], ["Ta", 0.1847, 0.3765, 0.6431], ["O", 0.3784, 0.3851, 0.9824], ["O", 0.8584, 0.6184, 0.7313], ["O", 0.4952, 0.241, 0.6227], ["Ta", 0.1954, 0.147, 0.7017], ["O", 0.2203, 0.7037, 0.4702], ["O", 0.533, 0.029, 0.4655], ["O", 0.7284, 0.4273, 0.7483], ["O", 0.7109, 0.0358, 0.9481], ["O", 0.4983, 0.3025, 0.5383], ["O", 0.8999, 0.5452, 0.576], ["La", 0.348, 0.9023, 0.8149], ["O", 0.9732, 0.4348, 0.7453], ["O", 0.6977, 0.8351, 0.7368], ["O", 0.0766, 0.9073, 0.4726], ["O", 0.9902, 0.5838, 0.8036], ["O", 0.0165, 0.8658, 0.5515], ["O", 0.7228, 0.1192, 0.7669], ["O", 0.4937, 0.0656, 0.8195], ["Ta", 0.8935, 0.0864, 0.7435], ["O", 0.0898, 0.4208, 0.5197], ["O", 0.1579, 0.5367, 0.6089], ["Ta", 0.6681, 0.0892, 0.4914], ["O", 0.0524, 0.0827, 0.7252], ["O", 0.2924, 0.9416, 0.8791], ["Ta", 0.0571, 0.278, 0.8991], ["La", 0.36, 0.5777, 0.7524], ["O", 0.2682, 0.4533, 0.4529], ["Ta", 0.1612, 0.198, 0.8004], ["O", 0.8333, 0.3858, 0.8205], ["La", 0.8871, 0.2438, 0.6441], ["Ta", 0.9525, 0.9252, 0.5996], ["O", 0.4685, 0.9143, 0.7567], ["Ta", 0.1745, 0.5322, 0.4879], ["O", 0.4929, 0.9328, 0.6706], ["Ta", 0.2786, 0.3982, 0.8601], ["O", 0.7661, 0.0207, 0.8566], ["O", 0.6292, 0.625, 0.4385], ["O", 0.9905, 0.6687, 0.9592], ["O", 0.5731, 0.2548, 0.7035], ["O", 0.5531, 0.7315, 0.9572], ["Ta", 0.6724, 0.2709, 0.746], ["O", 0.6623, 0.2477, 0.8637], ["O", 0.7046, 0.7005, 0.6705], ["O", 0.0132, 0.9454, 0.8732], ["O", 0.0423, 0.8718, 0.642], ["O", 0.0706, 0.6858, 0.695], ["O", 0.0874, 0.2378, 0.6667], ["O", 0.1205, 0.6406, 0.5358], ["La", 0.7085, 0.5592, 0.6135], ["Ta", 0.4057, 0.3688, 0.5011], ["O", 0.8466, 0.9973, 0.7016], ["O", 0.0384, 0.5569, 0.4552], ["O", 0.5375, 0.7802, 0.8227], ["Ta", 0.1591, 0.9734, 0.9047], ["O", 0.1342, 0.1257, 0.4413], ["O", 0.4365, 0.3686, 0.8692], ["Ta", 0.1339, 0.8061, 0.5164], ["O", 0.2886, 0.7973, 0.7175], ["O", 0.3208, 0.4943, 0.5265], ["O", 0.8826, 0.9744, 0.7903], ["Ta", 0.1207, 0.6562, 0.9237], ["O", 0.3497, 0.1012, 0.7233], ["O", 0.5789, 0.459, 0.656], ["Ta", 0.463, 0.3559, 0.6685]]}, "definitions": "The barrier for holes is the channel's valence edge less the insulator's, and that for electrons is the insulator's conduction edge less the channel's. By our own rule, the glass's valence edge passes over one filled level for every 20 anions, which in oxides usually puts it 0.2 to 0.7 eV under the highest, and with nitrogen can put it further. Its conduction edge passes over up to as many empty levels that are spread over fewer than ten atoms.", "run_times": ["r²SCAN and HSE06 on the channel's crystal in our DFT code (8 atoms): 44 s on 16 vCPUs (Intel Xeon).", "melt, quench and vibrations of the glass with PET-MAD, 6 runs (99 atoms): 1,501 to 2,446 s each on 4 vCPUs (AMD EPYC).", "r²SCAN relaxation of the glass in our DFT code, 6 runs (99 atoms): 170 to 598 s each on 16 vCPUs (AMD EPYC, Intel Xeon).", "levels of the glass in our DFT code, once with HSE06 and twice with dielectric-dependent PBE0, 6 runs (99 atoms): 294 to 474 s each on 16 vCPUs (AMD EPYC, Intel Xeon).", "melt and quench of the insulator on the channel with PET-MAD, 10 runs (223 atoms): 635 to 1,416 s each on 16 vCPUs (AMD EPYC, Intel Xeon).", "r²SCAN relaxation of the stack in our DFT code, 10 runs (223 atoms): 253 to 836 s each on 16 vCPUs (AMD EPYC, Intel Xeon)."]}